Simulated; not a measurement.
{"formula": "Bi6GeTe10", "space_group": "R-3m", "property": "lattice thermal conductivity", "of": {"temperature_K": 600}, "method": {"name": "the phonons' Boltzmann equation with three-phonon, four-phonon and isotope scattering, and wave-like tunnelling between branches, on forces from r²SCAN+rVV10", "program": "The DFT code, phono3py 4.13 and FourPhonon 1.3, with our own scripts for the force constants", "known_error": "In our tests near 300 K, some in PBEsol, crystals that were too anharmonic for this method or had imaginary modes came out at 0.3 to 4 times the measured value."}, "notes": ["The crystal is taken as perfectly ordered, and any mixing of its elements on one kind of site, as in a solid solution, would usually lower the conductivity, and greatly if their masses differ widely.", "An element's sites are numbered in the order in which the structure lists them.", "Wavevectors q are in the reciprocal axes of the conventional cell.", "The vibrations are calculated without spin–orbit coupling, which can shift them with such heavy atoms.", "The remaining notes are on the crystal's structure and ground state.", "Without spin–orbit coupling, the gap in r²SCAN+rVV10 of a compound of Pb, Bi or Po can be far wider than the real one, as it is in PbTe and Bi₂Te₃.", "With spin–orbit coupling a gap in r²SCAN+rVV10 is usually too narrow, so it needn't be nearer the real one than the gap without."], "caution": "Some of these results are doubtful; see the notes after them.", "structure": {"cell": {"a": 4.37, "c": 104.721}, "sites": [["Ge", "3a", 0, 0, 0], ["Bi", "6c", 0, 0, 0.2365], ["Bi", "6c", 0, 0, 0.2979], ["Bi", "6c", 0, 0, 0.4693], ["Te", "6c", 0, 0, 0.0519], ["Te", "6c", 0, 0, 0.1164], ["Te", "6c", 0, 0, 0.1809], ["Te", "6c", 0, 0, 0.349], ["Te", "6c", 0, 0, 0.4137]], "relaxed_in": "r²SCAN+rVV10", "starting_structure": "a guess, made by putting other elements into a known structure and scaling its cell"}, "values": {"conductivity_W_per_m_K": null}, "ground_state": {"method": "r²SCAN+rVV10", "program": "dft", "energy_above_hull_meV_per_atom": 7, "magnetic_order": "none"}, "notes_on_the_results": {"notes": ["Those differ slightly, which adds to the error of any difference between the runs, and can by itself fail a check.", "The conductivity isn't settled, since in displacements as large as thermal motion's at 600 K the cubic forces are 31.1% of the harmonic ones, and we trust force constants of the lattice at rest only up to 30%. The fitted force constants give no imaginary phonon.", "Its phonons' widths are on average 16.7% of their frequencies, counting none as over 100%, where we trust this perturbation theory only up to 8%. Without four-phonon scattering, whose calculated rates are unsure once they are so high, the mean width would be 9.1%. Much of the heat would pass by tunnelling between modes, which this method overestimates in a crystal of weakly bound layers, chains or molecules. The solution itself came to 0.50 W/(m K), as a mean over directions. That and the figures below may be far off, and count as no values. In our tests, crystals that were too anharmonic mostly came out at 0.4 to 0.9 times their measured conductivities, but CuI at 4 times. The force constants were fitted to the forces in 82 randomly displaced supercells, with Born charges found by perturbation theory with r²SCAN.", "By direction, the solution came to 0.59 W/(m K) in the plane of a and b, and 0.33 along c. The lowest isn't settled, since much of it is tunnelling between modes, which this method overestimates across weakly bound layers or chains.", "The heat capacity is 1.22 MJ/(m³ K). In displacements as large as classical thermal motion's, the cubic forces are 31% of the harmonic ones. The strongest bonds set that figure, which says little of a loosely held atom. Over all the modes, most of which carry little heat, the phonons' widths are on average 16.7% of their frequencies, and would be 9.1% without four-phonon scattering. Four-phonon collisions make 23% of the scattering of those that carry the heat.", "Half of the heat is carried by phonons below 31 cm⁻¹, and nine tenths below 94, in a spectrum that reaches 152. Half is carried by free paths of over 4.6 nm, in modes that hold 1.6% of the heat capacity. Half is carried by phonons that are faster than 1.2 km/s, and half by those that live longer than 3.1 ps. These medians follow whichever modes still carry the heat, so more scattering can raise them.", "By frequency, in steps of 20 cm⁻¹ from zero, the shares of the heat are 33, 36, 13, 4, 5, 4 and 5%. By branch, counted from the lowest at each wavevector, the first 6 carry 14, 7, 12, 8, 5 and 9%, and the other 45 together 45%.", "These are the 8 modes with the largest shares of the heat on this mesh of 441 wavevectors, each with its number of equivalent wavevectors, its frequency, speed and lifetime, and their joint share: branch 3 at q = (0, 0, 1/3), ×2, 2 cm⁻¹, 2.2 km/s, 880 ps, 6.1%; branch 1 at q = (0, 1/7, 1), ×6, 18 cm⁻¹, 1.6 km/s, 8.2 ps, 1.9%; branch 1 at q = (0, 1/7, 4/3), ×6, 18 cm⁻¹, 1.5 km/s, 9.0 ps, 1.8%; branch 4 at q = (0, 1/7, 1/3), ×6, 20 cm⁻¹, 1.7 km/s, 5.5 ps, 1.7%; branch 6 at q = (0, 0, 4/3), ×2, 11 cm⁻¹, 1.9 km/s, 34 ps, 1.6%; branch 4 at q = (1/7, 0, 0), ×6, 20 cm⁻¹, 1.7 km/s, 5.5 ps, 1.6%; branch 3 at q = (0, 0, 2/3), ×2, 5 cm⁻¹, 2.2 km/s, 220 ps, 1.6%; branch 1 at q = (0, 0, 1/3), ×2, 2 cm⁻¹, 1.6 km/s, 380 ps, 1.5%. The modes nearest Γ also stand for the longer waves that the mesh misses, so their shares, and those of the lowest frequencies, depend on the mesh. The four-phonon rates are sampled at random, so the lifetime and share of a mode that is scattered mostly that way can be far off.", "It would be 20% higher without four-phonon scattering, the same with one isotope of each element, and the same by relaxation times, which treat every collision as resisting the flow. Tunnelling between modes gives 50% of it, or 0.25 W/(m K), which is left out of the shares of the heat above. Our own correction for the longest sound waves, which phono3py's mesh samples poorly, has taken 32% off the conductivity. In grains of 100 nm, whose walls scatter every phonon, it is 0.47 W/(m K), or 94% as much. That includes 0.23 W/(m K) of tunnelling, which was calculated again with the walls' scattering added to the modes' widths. Of the heat in those grains, tunnelling aside, half is carried below 32 cm⁻¹ and nine tenths below 99, and the lowest three branches carry 32%. Tunnelling isn't calculated again for the mean values without four-phonon scattering and with one isotope of each element, but is held at 0.25 W/(m K).", "By the fitted force constants, the lowest optical mode at Γ is 11 cm⁻¹, moving the atoms mostly perpendicular to c, with 56% of its kinetic energy on Bi (35% on Bi2 and 12% on Bi3), 32% on Te and 11% on Ge; and the lowest mode of the waves that double the cell, at q = (0, 0, 3/2), is 7 cm⁻¹, moving the atoms mostly perpendicular to c, with 49% of its kinetic energy on Bi (40% on Bi2) and 41% on Te (18% on Te1 and 16% on Te4). Under 40 cm⁻¹ the fit can be off by tens of cm⁻¹, and can hide a weak instability. A mode can be low because its atoms are heavy, so these shares needn't show which atom is held most loosely.", "At 600 K its phonons are strongly damped. Heat then also shifts their frequencies, which is left out, and can change the value by a third or more.", "In its harmonic spectrum, by frozen waves, a mode at Γ or on the zone's boundary is too soft, beside the calculation's noise, to be sure of its frequency or that it's real."]}, "run_times": {"this_property": ["Drawing of randomly displaced supercells: 2 s on 4 vCPUs (AMD EPYC).", "r²SCAN+rVV10 single point, 86 runs: from 12 s (68 atoms, 4 k-points) to 68 s (85 atoms, 6 k-points) on 16 vCPUs, summing to 38 min.", "r²SCAN DFPT permittivity and Born charges with their ground state (17 atoms, 100 k-points, 240-point k-mesh for the field's response in a reduced basis): 28 min on 16 vCPUs (Intel Xeon).", "r²SCAN DFPT permittivity and Born charges with their ground state (17 atoms, 361 k-points, further k-points of its own for the field's response): 4.8 min on 16 vCPUs (AMD EPYC).", "phono3py and FourPhonon, phonon Boltzmann transport with three-phonon scattering and randomly sampled four-phonon processes, after a fit of force constants to given forces (17 atoms, 441 three-phonon q-points): 5.5 min on 16 vCPUs (AMD EPYC).", "Together these used 20 vCPU-hours."]}}